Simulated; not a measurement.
{"material": "amorphous HfO₂", "defect": "Hf vacancy", "method": "These results are calculated by density functional theory, in the hybrid HSE06 unless a key names another functional. The film is modelled by 6 periodic cells, with no surface, which were chosen from 12 for a low energy and a wide gap. First the learned potential PET-MAD-S 1.6 quenched them from the melt at about 70 K/ps, with springs to keep hot anions from pairing. r²SCAN then aged each by keeping whichever of over 100 local disturbances lowered it, and r²SCAN+rVV10 relaxed it to zero stress. Plain r²SCAN then relaxed its atoms once more. Each site is a random Hf atom of a cell. The film only relaxes about the defect, and isn't melted or annealed with it. The search can move the defect by a bond or more, and to another place at each charge. Our plane-wave PAW DFT code relaxed each charge at fixed volume and spin, first in r²SCAN (500 eV) from distorted starts and from the neighbouring charges' structures, and then in HSE06 (450 eV) from the best of those, at Γ. Spin–orbit coupling and zero-point motion are left out. Charged cells have Kumagai and Oba's correction, and vertical levels that of Gake et al., both in our own code, with the film's dielectric constants from perturbation theory in r²SCAN, at Γ in one to three of its cells.", "known_error": "In our tests, mostly on vacancies, H and main-group guests in oxides and nitrides, a site's thermodynamic level in HSE06 moved by 0.05 eV in VASP at the same structures (root mean square), by 0.2 in a cell four times as large, and by 0.2 with 60% more starts, which moved a mean of six sites by 0.1. Most hardly moved, and a few by 1 eV or more. Those starts moved HSE06's vertical levels by 0.4 eV, and formation energies in both HSE06 and r²SCAN by 0.2, apart from two sites in Si₃N₄. Where we compared them, HSE06's gaps of such cells lay from about 1.5 eV under measured ones (SiO₂ and AlN) to about 1 over (Nb₂O₅), so whether a level near an edge is in a real film's gap isn't settled.", "check_against_measurements": "In HSE06, eleven vertical levels in amorphous oxides were 0.9 eV from measured absorption, photoemission and detrapping energies (root mean square), which misses our bar of 0.6, though an absorption also has the attraction that these leave out. The error in a change was 1.2 eV, against 2.1 for predicting none. HSE06's thermodynamic levels in two silicate glasses failed against redox potentials in melts: under 80% of pairs were in order, and changes were worse than predicting none. A melt compensates each charge and these cells don't, and the errors follow the defect's charge, by about 1 eV for each unit.", "definitions": "A level is the Fermi level at which two relaxed charges are equal in energy, whatever barrier lies between them. A vertical level keeps the atoms of its first charge, and has no attraction between electron and hole. Each method's edges are its own highest filled and lowest empty levels of the same cell with nothing added. They can be tail states, and they and the film's own traps can lie on the miscoordinated atoms that a fast quench leaves. U is the level at which a charge gains an electron less that at which it loses one. It is given only at sites where every carrier is on or beside the defect, so its mean needn't be the difference of the mean levels. A carrier counts as spread if under about half of it lies in a sphere of 15 atoms' volume. So small a cell can't hold a shallow, hydrogen-like state. A state with no unpaired electron is spin-restricted. Each method has its own state of each charge, which is the lowest that it found, except that one with a spread carrier has to be 0.7 eV lower to count, and one with a carrier trapped elsewhere 0.5 eV. Charges that weren't tried can be lower, as the film itself can trap further carriers. A bond is any contact within 0.45 Å of the covalent radii's sum that no third atom bridges at over 80°. Formation energies have the Fermi level at the method's own valence edge, and exchange atoms with hcp Hf. They leave out what the glass itself gained, where undoing the defect shows a gain. An atom's spin or share is that in its Voronoi cell.", "charges_tried": ["−2", "−3", "−4"], "site": "6 of 6", "place_angstrom": [8.78, 4.35, 9.51], "bonds_of_the_Hf_that_was_there_in_r2scan": "O at 2.00, O at 2.04, O at 2.05, O at 2.19, O at 2.24, O at 2.30, O at 2.40 Å", "the_host_cells_atoms_by_number_of_bonds_in_r2scan": {"Hf": {"5": 1, "6": 12, "7": 19, "8": 4}, "O": {"2": 3, "3": 42, "4": 25, "5": 2}}, "structure_before_relaxing_made_from_the_r2scan_host": {"lattice_angstrom": [[11.318, 0.218, -0.187], [0.216, 10.967, -0.018], [-0.187, -0.018, 10.689]], "positions_angstrom": {"Hf1": [10.1, 7.27, 6.88], "Hf2": [10.08, 7.34, -0.16], "Hf3": [4.22, 4.71, 1.27], "Hf4": [3.18, 8.56, 7.41], "Hf5": [4.3, 5.72, 5.97], "Hf6": [0.74, 1.91, 9.26], "Hf7": [3.31, 7.65, 10.53], "Hf8": [9.92, 6.94, 3.65], "Hf9": [4.31, 1.42, 3.61], "Hf10": [8.03, 4.73, 6.18], "Hf11": [7.99, 10.23, 10.1], "Hf12": [1.18, 5.61, 9.34], "Hf13": [7.8, 1.91, 4.42], "Hf14": [5.63, 3.45, 8.88], "Hf15": [8.94, 9.8, 5.06], "Hf16": [10.22, 3.78, 3.94], "Hf17": [-0.33, 9.79, 8.67], "Hf18": [6.71, 10.39, 2.45], "Hf19": [6.57, 7.14, 8.35], "Hf20": [2.04, 3.28, 3.38], "Hf21": [1.45, 6.5, 2.17], "Hf22": [1.15, 5.49, 5.66], "Hf23": [7.9, 4.55, 2.11], "Hf24": [3.75, 8.6, 3.21], "Hf25": [6.62, 7.55, 4.53], "Hf26": [10.22, 2.08, 1.03], "Hf27": [1.9, 0.21, 1.03], "Hf28": [3.78, 1.9, 6.77], "Hf29": [4.54, -0.04, 9.56], "Hf30": [0.54, 1.5, 5.99], "Hf31": [6.94, 7.34, 1.05], "Hf32": [6.18, 10.42, 6.59], "Hf33": [1.08, 9.06, 5.13], "Hf34": [10.05, 9.96, 1.89], "Hf35": [8.76, 1.84, 7.6], "O36": [9.69, 5.17, 2.56], "O37": [3.11, 9.21, 5.15], "O38": [9.78, 5.43, 5.28], "O39": [1.72, 8.12, 3.36], "O40": [7.88, 0.41, 6.14], "O41": [3.01, 9.28, 1.21], "O42": [3.91, 9.16, 9.28], "O43": [-0.02, 0.03, 1.91], "O44": [1.46, 3.71, 9.03], "O45": [4.67, 6.93, 7.61], "O46": [5.22, 1.12, 5.49], "O47": [6.82, 5.11, 8.75], "O48": [8.09, 9.11, 1.48], "O49": [5.84, 8.35, 2.53], "O50": [0.67, 3.43, 5.29], "O51": [7.43, 2.56, 8.99], "O52": [6.85, 9.63, 4.55], "O53": [2.89, 4.73, 4.82], "O54": [10.83, 1.2, 7.48], "O55": [6.56, 8.44, 6.69], "O56": [8.64, 3.49, 0.59], "O57": [6.64, 10.46, 8.54], "O58": [4.18, 3.32, 2.84], "O59": [8.41, 6.46, 7.53], "O60": [6.31, 1.42, 3.07], "O61": [10.65, 7.96, 8.67], "O62": [4.65, 7.15, 4.48], "O63": [10.56, 7.67, 1.81], "O64": [8.84, 0.55, 0.82], "O65": [4.28, 10.51, 7.26], "O66": [7.81, 4.04, 4.18], "O67": [8.43, 6.07, 0.42], "O68": [6.09, 5.48, 1.71], "O69": [6.28, 10.68, 0.41], "O70": [13.85, 1.58, 2.38], "O71": [8.97, 2.56, 2.78], "O72": [8.68, 7.77, 5.19], "O73": [9.27, 3.87, 7.57], "O74": [4.69, 10.48, 3.01], "O75": [0.48, 5.53, 3.71], "O76": [0.31, 5.68, 7.47], "O77": [3.1, 5.57, 10.33], "O78": [8.67, 10.98, 3.39], "O79": [-0.68, 5.29, -0.74], "O80": [1.95, 1.55, 7.47], "O81": [4.43, 3.86, 7.11], "O82": [10.03, 2.55, 9.59], "O83": [2.17, 4.61, 1.87], "O84": [4.95, 3.51, 10.67], "O85": [4.87, 1.65, 8.45], "O86": [10.4, 9.15, 3.78], "O87": [9.76, 2.22, 5.3], "O88": [2.78, 1.97, 4.98], "O89": [3.51, 6.84, 1.9], "O90": [2.57, 6.8, 6.28], "O91": [0.65, 10.94, 4.84], "O92": [10.21, 9.42, -0.15], "O93": [1.0, 6.91, 0.3], "O94": [5.38, 7.29, 10.3], "O95": [8.98, 0.03, 8.69], "O96": [7.32, 2.83, 6.29], "O97": [11.37, 7.46, 5.24], "O98": [12.01, 2.19, 11.05], "O99": [2.2, 7.41, 8.86], "O100": [10.13, 9.39, 6.61], "O101": [0.15, 2.76, 2.81], "O102": [7.8, 8.15, 9.74], "O103": [3.03, 0.9, 10.38], "O104": [7.86, 6.76, 3.06], "O105": [1.33, 9.34, 7.2], "O106": [0.72, -0.22, 9.83], "O107": [6.39, 5.84, 5.77]}}, "gap_in_hse06_ev": 5.61, "gap_in_r2scan_ev": 4.49, "levels": [{"charges": "−2/−3", "above_valence_edge_in_hse06_ev": 2.49, "below_conduction_edge_in_hse06_ev": 3.12, "above_valence_edge_in_r2scan_ev": 1.51}, {"charges": "−3/−4", "above_valence_edge_in_hse06_ev": 1.76, "below_conduction_edge_in_hse06_ev": 3.85, "above_valence_edge_in_r2scan_ev": 1.09}, {"charges": "−2/−4", "above_valence_edge_in_hse06_ev": 2.13, "below_conduction_edge_in_hse06_ev": 3.48, "above_valence_edge_in_r2scan_ev": 1.3}], "vertical_levels": [{"from_charge": "−3", "to_charge": "−4", "above_valence_edge_in_hse06_ev": 3.9, "below_conduction_edge_in_hse06_ev": 1.71}], "u_by_charge_in_hse06_ev": {"−3": -0.72}, "states_in_hse06": [{"charge": "−2", "unpaired_electrons": 0, "carriers": "on or beside the defect", "lowest_of_the_charges_tried_at_fermi_levels": "below 2.13 eV", "formation_energy_in_r2scan_ev": 14.38, "correction_included_in_hse06_ev": 1.05, "new_bonds_between_anions": ["O73–O87 at 1.45 Å"], "unpaired_electrons_tried_in_either_method": [0, 2], "starts": {"HSE06": 2, "r²SCAN": 22}, "largest_force_ev_per_angstrom": 0.03, "relaxed_positions_of_atoms_that_moved_over_0.15_angstrom": {"Hf2": [9.91, 7.24, -0.21], "Hf3": [4.28, 4.88, 1.34], "Hf4": [3.24, 8.41, 7.36], "Hf5": [4.25, 5.72, 5.78], "Hf6": [1.03, 1.75, 9.34], "Hf9": [4.2, 1.54, 3.63], "Hf10": [7.83, 4.81, 6.57], "Hf13": [7.52, 1.71, 4.35], "Hf14": [6.65, 3.2, 9.38], "Hf16": [9.87, 3.75, 4.01], "Hf17": [-0.08, 9.59, 8.66], "Hf18": [6.57, 10.43, 2.39], "Hf20": [1.81, 3.36, 3.21], "Hf23": [7.63, 4.45, 1.6], "Hf26": [10.08, 2.41, 0.74], "Hf28": [4.05, 2.07, 6.84], "Hf29": [4.54, 0.09, 9.47], "Hf30": [0.83, 1.52, 6.04], "Hf31": [6.93, 7.52, 1.07], "Hf35": [9.14, 1.54, 7.94], "O36": [9.02, 5.21, 2.93], "O38": [9.66, 5.38, 5.52], "O41": [3.21, 9.31, 1.22], "O43": [0.38, -0.6, 2.14], "O44": [1.47, 3.65, 9.26], "O45": [4.67, 6.9, 7.44], "O46": [5.54, 1.39, 5.43], "O47": [6.53, 5.07, 8.44], "O48": [8.0, 9.36, 1.32], "O49": [5.74, 8.52, 2.46], "O50": [0.6, 3.35, 5.07], "O51": [7.65, 1.4, 9.41], "O53": [2.72, 4.81, 4.57], "O54": [11.2, 0.91, 7.55], "O56": [8.48, 3.58, 0.04], "O57": [6.59, 10.3, 8.56], "O60": [6.14, 1.45, 2.9], "O64": [9.25, 0.63, 0.82], "O65": [4.43, 10.86, 7.24], "O66": [7.82, 3.56, 4.93], "O67": [8.32, 6.14, 0.6], "O68": [6.07, 5.76, 2.0], "O69": [6.18, 10.85, 0.39], "O70": [13.74, 1.69, 2.4], "O71": [8.5, 2.79, 2.62], "O73": [9.99, 2.44, 6.0], "O74": [4.56, 10.57, 3.16], "O75": [0.25, 5.44, 3.62], "O79": [-0.33, 5.41, -0.25], "O80": [2.17, 1.78, 7.53], "O81": [4.49, 3.94, 6.59], "O82": [10.26, 2.41, 9.34], "O83": [2.08, 4.66, 1.76], "O84": [5.7, 3.78, 11.11], "O85": [5.09, 2.0, 8.66], "O87": [9.73, 1.73, 4.76], "O91": [0.87, 10.93, 4.95], "O93": [1.42, 7.22, 0.3], "O95": [9.15, -0.39, 8.54], "O96": [7.91, 3.14, 7.64], "O98": [11.87, 1.96, 11.13], "O99": [2.3, 7.3, 8.78], "O100": [10.32, 9.33, 6.48], "O101": [-0.22, 2.95, 2.64], "O103": [2.93, 0.97, 10.26], "O104": [7.93, 7.47, 3.04], "O105": [1.4, 9.2, 7.22], "O106": [0.83, -0.46, 9.97], "O107": [6.42, 5.84, 5.6]}}, {"charge": "−3", "unpaired_electrons": 1, "carriers": "on or beside the defect", "formation_energy_in_r2scan_ev": 15.9, "correction_included_in_hse06_ev": 1.81, "atoms_with_most_spin": [{"atom": "O73", "spin": 0.53, "from_where_the_vacancy_was_made_angstrom": 3.6, "bonds": "Hf at 2.17, Hf at 2.19, Hf at 2.58, Hf at 2.86 Å"}, {"atom": "O87", "spin": 0.48, "from_where_the_vacancy_was_made_angstrom": 5.6, "bonds": "Hf at 2.12, Hf at 2.19, Hf at 2.34 Å"}], "other_minima": [{"uncorrected_energy_over_this_in_hse06_ev": 0.35, "unpaired_electrons": 1}, {"uncorrected_energy_over_this_in_hse06_ev": 0.52, "unpaired_electrons": 1}], "unpaired_electrons_tried_in_either_method": [1], "starts": {"HSE06": 3, "r²SCAN": 13}, "largest_force_ev_per_angstrom": 0.015, "relaxed_positions_of_atoms_that_moved_over_0.15_angstrom": {"Hf2": [9.92, 7.24, -0.21], "Hf3": [4.28, 4.88, 1.36], "Hf5": [4.26, 5.71, 5.81], "Hf6": [0.98, 1.75, 9.32], "Hf10": [7.89, 4.75, 6.56], "Hf11": [8.02, 10.37, 10.06], "Hf13": [7.65, 1.71, 4.32], "Hf14": [6.57, 3.18, 9.38], "Hf16": [9.92, 3.75, 4.03], "Hf17": [-0.15, 9.6, 8.67], "Hf20": [1.86, 3.32, 3.26], "Hf23": [7.65, 4.44, 1.6], "Hf26": [10.07, 2.42, 0.77], "Hf28": [3.93, 2.06, 6.8], "Hf29": [4.53, 0.09, 9.46], "Hf31": [6.93, 7.51, 1.07], "Hf35": [9.09, 1.6, 7.95], "O36": [9.06, 5.2, 2.9], "O38": [9.68, 5.43, 5.45], "O41": [3.21, 9.31, 1.23], "O43": [0.38, -0.6, 2.14], "O44": [1.47, 3.63, 9.3], "O45": [4.68, 6.92, 7.45], "O46": [5.5, 1.36, 5.45], "O47": [6.54, 5.07, 8.47], "O48": [8.0, 9.34, 1.3], "O49": [5.74, 8.52, 2.44], "O50": [0.61, 3.39, 5.06], "O51": [7.61, 1.42, 9.45], "O53": [2.74, 4.85, 4.56], "O54": [11.1, 0.84, 7.56], "O56": [8.47, 3.58, 0.03], "O60": [6.21, 1.43, 2.92], "O64": [9.25, 0.62, 0.82], "O65": [4.39, 10.85, 7.24], "O66": [7.83, 3.59, 4.87], "O67": [8.32, 6.15, 0.59], "O68": [6.08, 5.76, 2.0], "O69": [6.17, 10.85, 0.39], "O71": [8.55, 2.77, 2.58], "O73": [10.04, 2.87, 6.45], "O74": [4.59, 10.55, 3.17], "O75": [0.26, 5.47, 3.62], "O77": [3.24, 5.51, 10.36], "O79": [-0.33, 5.4, -0.24], "O80": [2.02, 1.82, 7.43], "O81": [4.39, 3.94, 6.65], "O82": [10.23, 2.42, 9.36], "O84": [5.68, 3.76, 11.13], "O85": [5.01, 2.0, 8.65], "O87": [9.8, 1.74, 4.7], "O91": [0.86, 10.93, 4.97], "O93": [1.43, 7.2, 0.31], "O95": [9.09, -0.37, 8.54], "O96": [7.69, 3.05, 7.58], "O98": [11.85, 1.95, 11.12], "O99": [2.32, 7.29, 8.79], "O100": [10.29, 9.32, 6.5], "O101": [-0.17, 2.95, 2.65], "O103": [2.89, 0.97, 10.21], "O104": [7.93, 7.46, 3.05], "O105": [1.38, 9.18, 7.23], "O106": [0.81, -0.45, 9.95]}}, {"charge": "−4", "unpaired_electrons": 0, "lowest_of_the_charges_tried_at_fermi_levels": "above 2.13 eV", "formation_energy_in_r2scan_ev": 16.99, "correction_included_in_hse06_ev": 2.63, "unpaired_electrons_tried_in_either_method": [0], "starts": {"HSE06": 2, "r²SCAN": 10}, "largest_force_ev_per_angstrom": 0.026, "relaxed_positions_of_atoms_that_moved_over_0.15_angstrom": {"Hf2": [9.9, 7.25, -0.22], "Hf3": [4.27, 4.87, 1.38], "Hf6": [0.92, 1.74, 9.29], "Hf10": [8.16, 4.53, 6.53], "Hf11": [7.96, 10.38, 10.06], "Hf13": [7.85, 1.73, 4.2], "Hf14": [6.43, 3.17, 9.41], "Hf16": [10.0, 3.82, 3.87], "Hf17": [-0.24, 9.62, 8.67], "Hf19": [6.52, 6.99, 8.41], "Hf20": [1.92, 3.3, 3.29], "Hf23": [7.63, 4.47, 1.54], "Hf25": [6.69, 7.53, 4.76], "Hf26": [10.04, 2.42, 0.75], "Hf29": [4.48, 0.08, 9.47], "Hf30": [0.18, 1.62, 6.07], "Hf31": [6.89, 7.52, 1.05], "Hf35": [8.96, 1.66, 8.0], "O36": [9.05, 5.25, 2.82], "O41": [3.16, 9.32, 1.24], "O43": [0.35, -0.6, 2.15], "O44": [1.46, 3.62, 9.32], "O45": [4.71, 6.99, 7.43], "O46": [5.33, 1.3, 5.52], "O47": [6.43, 5.08, 8.73], "O48": [7.99, 9.32, 1.27], "O49": [5.65, 8.54, 2.31], "O50": [0.59, 3.41, 5.07], "O51": [7.54, 1.44, 9.52], "O53": [2.74, 4.89, 4.55], "O54": [10.94, 0.86, 7.55], "O56": [8.44, 3.61, -0.02], "O59": [8.49, 6.27, 7.66], "O64": [9.23, 0.61, 0.82], "O65": [4.31, 10.77, 7.27], "O66": [7.85, 3.62, 4.76], "O67": [8.31, 6.17, 0.57], "O68": [6.07, 5.77, 1.96], "O69": [6.14, 10.85, 0.4], "O71": [8.6, 2.8, 2.46], "O72": [8.73, 7.74, 5.34], "O73": [9.81, 3.11, 6.72], "O74": [4.58, 10.54, 3.21], "O75": [0.24, 5.5, 3.6], "O77": [3.24, 5.5, 10.38], "O78": [8.58, 10.84, 3.27], "O79": [-0.33, 5.41, -0.25], "O80": [1.85, 1.82, 7.35], "O81": [4.21, 3.95, 6.75], "O82": [10.18, 2.4, 9.4], "O84": [5.63, 3.69, 11.21], "O85": [4.9, 1.98, 8.65], "O87": [9.87, 1.83, 4.5], "O88": [2.91, 2.16, 4.94], "O91": [0.81, 10.98, 5.06], "O93": [1.43, 7.19, 0.32], "O95": [9.0, -0.34, 8.53], "O96": [7.43, 3.0, 7.55], "O98": [11.82, 1.93, 11.11], "O99": [2.33, 7.26, 8.8], "O101": [-0.11, 3.01, 2.56], "O103": [2.84, 0.96, 10.19], "O104": [7.88, 7.48, 3.11], "O105": [1.33, 9.17, 7.24], "O106": [0.76, -0.44, 9.91], "O107": [6.52, 5.75, 5.78]}}]}